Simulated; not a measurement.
{"formula": "Ba2Al2Sn5", "space_group": "P4/mmm", "property": "orbital make-up of the electronic states", "method": {"name": "r²SCAN, with Löwdin's projections of the states", "program": "our DFT code", "known_error": "In our tests on 61 crystals, our DFT code and VASP agreed within 0.05 eV on a centre and 1 point on a share nine times in ten, but another choice of orbitals often changes a share by 10 to 60% of itself, and typically moves a centre by 0.1 eV, or by 0.3 for an early metal's d and 0.7 for a metal's p."}, "notes": ["Our DFT code projects the states on free atoms' orbitals, made orthogonal by Löwdin's method, and our own script averages over energy, so counts and shares are approximate.", "A shell's centre is the mean energy of the middle 80% of its filled states, over all its element's atoms, and its marks are the means around their 10% and 90% points. Its count includes its share of the bonds, so a formally empty shell has one too.", "Energies are from the Fermi level, and states are counted down to −17 eV. A shell may have gaps between its marks, so its centre is a mean and needn't be a level. Weight in a distant band can pull a mark far out, and the centre too.", "Densities of states are of both spins, and are converged to about 5%, except beside narrow peaks and in dips. Those at the Fermi level are averaged over about 0.1 eV, so beside a steep edge they take in its tail.", "The rest of the states lies in shells that aren't named, such as most elements' outer s, or in no orbital, as between the atoms. Most metals' empty p shells aren't projected on, so their neighbours' counts and shares take in part of that weight.", "The empty d shell of Ba is projected on for the shares, and not for the counts.", "The d shell of Ba is wide enough to take in part of the neighbours' states, so its weight at the Fermi level can be too high.", "These states are calculated without spin–orbit coupling, which would split Ba 5p and Sn 5p.", "The remaining notes are on the crystal's structure and ground state.", "r²SCAN puts grey tin, the reference for Sn, about 0.1 eV per atom too far below white tin, the metal (against the real difference in Mehl et al., arXiv:2010.07168). So a metal's formation energy can be about 0.1 eV too high for each Sn atom, as our fit to measured intermetallics also finds, with a wide scatter. That changes its energy above the hull only where elemental Sn is a competing phase."], "values": {"filled_shells": {"Ba 5p": {"electrons_per_atom": 6.0, "centre_eV": -13.65, "lower_mark_eV": -13.9, "upper_mark_eV": -12.6}, "Al 3p": {"electrons_per_atom": 2.3, "centre_eV": -3.41, "lower_mark_eV": -8.2, "upper_mark_eV": -0.7}, "Sn 5s": {"electrons_per_atom": 1.6, "centre_eV": -6.83, "lower_mark_eV": -9.2, "upper_mark_eV": -2.5}, "Sn 5p": {"electrons_per_atom": 2.7, "centre_eV": -2.41, "lower_mark_eV": -7.0, "upper_mark_eV": -0.6}}, "states_at_the_fermi_level_per_eV_per_atom": 0.45, "mean_states_per_eV_per_atom_in_ranges_from_the_fermi_level": {"−1.5 to 0 eV": 0.5, "−0.3 to 0 eV": 0.45, "0 to 0.3 eV": 0.45, "0 to 1.5 eV": 0.51}, "shares_at_the_fermi_level_percent": {"Sn 5p": 52, "Ba 5d": 17, "Al 3p": 13, "Sn 5s": 9, "the rest": 9}, "states_at_the_fermi_level_per_eV_per_atom_of_its_element": {"Ba 5d": 0.34, "Al 3p": 0.27, "Sn 5s": 0.073, "Sn 5p": 0.43}}, "structure": {"cell": {"a": 4.93, "c": 10.709}, "sites": [["Ba", "1a", 0, 0, 0], ["Ba", "1b", 0, 0, 0.5], ["Al", "2h", 0.5, 0.5, 0.3771], ["Sn", "1c", 0.5, 0.5, 0], ["Sn", "4i", 0, 0.5, 0.2383]], "relaxed_in": "r²SCAN", "starting_structure": "a calculated one from the Alexandria database"}, "ground_state": {"method": "r²SCAN", "program": "our DFT code", "energy_above_hull_meV_per_atom": 133, "magnetic_order": "none"}, "notes_on_the_results": {"notes": ["Within 1.5 eV of the Fermi level the density of states, per eV and atom and averaged over about 0.1 eV, is highest (0.69) at the lower end of that range. Within 1.5 eV of the Fermi level it is lowest (0.37) at −0.65 eV."]}, "run_times": {"this_property": ["Our DFT code, r²SCAN single point with density of states, 2 runs (9 atoms, 196 k-points, 1,014-point k-mesh for the density of states): 17 to 35 s each on 16 vCPUs (Intel Xeon).", "Of these, the runs added for the analysis of the shells (methods run: r²SCAN) used 9.3 vCPU-minutes.", "Of these, the runs added for the analysis of the Fermi level (methods run: r²SCAN) used 4.5 vCPU-minutes.", "A calculation may also rest on runs that weren't added for it."]}}